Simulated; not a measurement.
{"formula": "LaZrIn2", "space_group": "P4/mmm", "property": "plasma frequency and Fermi velocity", "method": {"name": "r²SCAN", "program": "The DFT code and BoltzTraP2 26.3.1", "known_error": "In our tests on 28 metals, its plasma frequencies missed the measured ones by 13% in the median and were mostly too high, most of all in the magnets Fe and FeSn, at 1.7 and 2.6 times the measured."}, "notes": ["BoltzTraP2 interpolated the bands from 480 irreducible k-points. The sums over the Fermi surface are at 300 K, without spin–orbit coupling. The plasma frequency is Drude's, unscreened. All electrons are taken to have one mean free path λ, which isn't calculated. Correlations that make electrons heavier are left out."], "values": {"plasma_frequency_eV": 4.2, "rms_fermi_velocity_1e5_m_per_s": 4.77, "resistivity_times_mean_free_path_1e-16_ohm_m2": 14.7, "lowest_plasma_frequency_eV": 3.09, "highest_plasma_frequency_eV": 4.66, "resistivity_times_mean_free_path_along_best_axis_1e-16_ohm_m2": 12.2, "resistivity_times_mean_free_path_along_worst_axis_1e-16_ohm_m2": 24.7}, "structure": {"cell": {"a": 3.34, "c": 9.107}, "sites": [["La", "1a", 0, 0, 0], ["Zr", "1b", 0, 0, 0.5], ["In", "2h", 0.5, 0.5, 0.2732]], "relaxed_in": "r²SCAN", "starting_structure": "a calculated one from the Alexandria database"}, "ground_state": {"method": "r²SCAN", "program": "dft", "energy_above_hull_meV_per_atom": 77, "magnetic_order": "none"}, "notes_on_the_results": {"notes": ["The plasma frequency is 4.66 eV in the ab plane and 3.09 along c, with a root mean square of 4.20. On their own k-mesh, these sums have 0.76 states per eV and atom at the Fermi level.", "The resistivity times λ is 12.2 × 10⁻¹⁶ Ω m² in the ab plane and 24.7 along c, with a harmonic mean of 14.7."]}, "run_times": {"this_property": ["r²SCAN single point with band energies, 5 runs (4 atoms, 432 k-points): from 7 s (bands at 84 k-points) to 24 s (bands at 320 k-points) on 4 vCPUs (Intel Xeon), summing to 86 s.", "BoltzTraP2, band interpolation and Boltzmann transport, 3 runs (4 atoms, 4 bands): from 7 s (84 irreducible k-points) to 9 s (480 irreducible k-points) on 4 vCPUs (AMD EPYC), summing to 24 s.", "Together these used 7.3 vCPU-minutes."]}}